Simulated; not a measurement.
{"property": "adsorption energy", "adsorbate": "InMe3", "adsorbate_name": "trimethylindium", "adsorbate_formula": "C3H9In", "surface": "TiN(111), with a full layer of O in the places of the next N, and H on one O in three", "series": ["Adsorption of the compounds MMe3 on TiN(111), with a full layer of O in the places of the next N, and H on one O in three, changing the central atom M", "Adsorption of InMe3 on the metals, nitrides and oxides that meet in selective deposition, changing the surface", "Adsorption of InMe3 on TiN(111), changing how the surface is ended"], "definition": "The energy of the slab with one adsorbate, less those of the relaxed clean slab and the free adsorbate, so that a negative one means binding. It has no zero-point, thermal or spin–orbit term.", "method": "Plane-wave PAW DFT, with a dipole correction and Gaussian smearing of 0.2 eV, extrapolated to none. r²SCAN+rVV10 relaxed the slabs at a cutoff of 570 eV with a shifted 2×2 mesh, and their energies are single points with a shifted 3×3 mesh. rev-vdW-DF2 and vdW-DF2 each relaxed the lowest structure and its references again, with no search of its own (so a looser form may be lower in it) and with the slab scaled to its own lattice, at 510 eV (570 for vdW-DF2). The free adsorbate is in a box, at Γ with 0.01 eV of smearing, relaxed from a conformer that the learned potential OrbMol chose. The DFT code's cutoffs are the middle of a smooth edge, and its single points have its search for lower electronic states. The slab's runs have no spin.", "slab": "The slab was cut from the bulk crystal, with 7 atomic layers, of which 4 are Ti. The lowest 3 are held at the bulk's places. A held layer of O covers its back. Its cell has 48 Ti, 36 N, 24 O and 4 H, and one adsorbate on one side, which is 1.08 per nm².", "search": "The learned potential PET-MAD with D3 and another learned potential proposed poses from 240 starts and 48 further moves. DFT took a few steps in 10 trials, and went on to relax 5. The search was for the whole molecule, and didn't look for its reactions, whose products may lie much lower. Starts were put in contact, so a barrier may lie between the gas and a structure here.", "known_errors": "This sort of face wasn't checked against measurements. On others r²SCAN+rVV10 mostly bound small adsorbates too strongly, with mean errors of 23% for atoms, radicals and CO on bare metals, 31% for other molecules there and 41% on bare conducting compounds. Against the RPA on its own structures, on Cu, Ru, Mo and TiN, r²SCAN+rVV10 bound molecules more strongly by 0.42 eV on average (44%, in 38 cases), and atoms and radicals by 0.45 eV (12%, in 17). rev-vdW-DF2 did so by 21% and 13%. In 70 random cases, two searches that were at least as thorough as this one differed by over 0.05 eV in five (by up to 1.2 eV, or about 50%), and in a sixth only one of them found a minimum with the molecule whole. So a lower structure is missed in a few per cent or more. In 25 cases, 1.3 to 2 times the area moved the energy by 0.02 eV on average (1%), and 0.19 at most. On ten metallic faces two more held layers moved CO's and O's energies by 0.06 eV on average (2%), and by 0.13 at most.", "notes": ["The full, ordered layer is an idealised ending."], "adsorption_energy_eV": {"r²SCAN+rVV10": -1.28, "rev-vdW-DF2": -1.04, "vdW-DF2": -0.93}, "agreement": "The 3 functionals agree on the sign. They span 0.35 eV, or 27% of r²SCAN+rVV10's value.", "log10_of_the_desorption_rate_per_s": {"about": "Only an estimate, which takes the binding energy for the barrier. Its prefactor of 1e16 per second is assumed, and could be off by two or three powers of ten. Each 0.1 eV of error in the energy is about another, and r²SCAN+rVV10 mostly binds too strongly, so the true rate is probably higher, and may lie outside the range. A reaction may come first.", "150 °C": {"r²SCAN+rVV10": 1, "range_over_the_functionals": [1, 5]}, "300 °C": {"r²SCAN+rVV10": 5, "range_over_the_functionals": [5, 8]}}, "in_r²SCAN+rVV10": {"geometry": {"about": "A bond here is a distance within 0.4 Å of the sum of two covalent radii, or 0.3 Å with H.", "binding": "Its In is bonded to 1 O of the surface.", "bonds_to_the_surface": {"adsorbate In (which had bonds to 3 C) to surface O (which had bonds to 3 Ti)": {"ang": [2.34], "bond_index_ICOBI": [0.32]}}, "height_of_its_lowest_In_over_the_outermost_O_ang": 2.37, "its_most_changed_bonds_free_and_adsorbed_ang": {"In–C": [[2.169, 2.193], [2.169, 2.193], [2.169, 2.193]]}, "angles_free_and_adsorbed_deg": {"at its bonded In": [[119.3, 120.0, 120.7], [115.0, 115.0, 115.1]]}, "largest_move_in_the_slab_but_for_H_ang": {"O": 0.07}, "shortest_distance_to_its_periodic_images_ang": 5.13}, "parts_of_the_energy_eV": {"straining_the_slab": 0.1, "straining_the_adsorbate": 0.28, "between_its_periodic_images_without_the_slab": 0.0, "joining_the_two_in_those_shapes": -1.66}, "rVV10's_term_within_the_whole_eV": -0.46, "bader_charges_e": {"net_on_the_adsorbate's_atoms": 0.02, "at_its_closest_bonds_before_and_after": {"adsorbate In (which had bonds to 3 C)": [1.23, 1.35], "surface O (which had bonds to 3 Ti)": [-1.23, -1.3]}}, "dipole_of_the_free_adsorbate_debye": 0.01, "work_function_clean_and_covered_eV": [3.53, 4.1], "structure": {"about": "In Å, from the slab's nearest atom, with z along the outward normal.", "cell_ang": [[10.347, 0.0, 0.0], [-5.174, 8.961, 0.0], [0.0, 0.0, 31.0]], "adsorbate": ["In -0.04 -2.92 1.35", "C 0.49 -0.85 1.85", "H -0.34 -0.14 1.78", "H 1.36 -0.49 1.30", "H 0.77 -0.86 2.91", "C -2.10 -3.50 1.85", "H -2.85 -2.93 1.30", "H -2.23 -3.24 2.91", "H -2.30 -4.57 1.78", "C 1.48 -4.42 1.85", "H 1.37 -5.36 1.30", "H 2.52 -4.06 1.78", "H 1.33 -4.66 2.91"], "nearest_atoms_of_the_slab": ["H 0.00 0.00 0.00", "H -2.60 -4.35 0.00", "H 2.47 -4.42 0.00", "O -0.04 -2.92 -0.98", "O -2.63 -4.42 -0.97", "O -0.04 0.07 -0.97", "O 2.55 -4.41 -0.97", "O -2.62 -1.43 -1.06", "O -0.04 -5.91 -1.06", "O 2.54 -1.43 -1.06", "O 2.54 -7.40 -1.06", "O 2.55 1.55 -1.06", "O -5.21 -2.92 -1.06", "Ti -1.74 -2.86 -2.09", "Ti 0.86 -1.48 -2.09", "Ti 0.76 -4.42 -2.09"]}}, "as_the_other_functionals_relaxed_it": {"rev-vdW-DF2": {"lattice_longer_by_percent": 0.1, "bond_from_its_In_to_O_ang": 2.4}, "vdW-DF2": {"lattice_longer_by_percent": 2.5, "binding": "Its In is near enough to the surface's O for a long or partial bond.", "distance_from_its_In_to_O_ang": 2.58}}, "orbital_levels_from_the_vacuum_eV": {"about": "An empty level within 1.2 eV of the vacuum is left out.", "r²SCAN+rVV10": {"free_adsorbate": {"highest_filled": -6.04, "lowest_empty": -1.29}}}, "runs_below": "They are those on the slab with its adsorbate, and any that ran out of memory. The references' had like inputs, and are left out with their warnings. The first steps were stopped after six on purpose, which the DFT code can call a failure.", "run_times": ["relaxations with a learned potential, and not DFT (125 atoms): 36 s on one shared H100.", "search for poses with the learned potential PET-MAD-S 1.6.0 and D3 (125 atoms): 1,313 s on 16 vCPUs (AMD EPYC).", "r²SCAN+rVV10 first steps from several poses in the DFT code, 3 runs (125 atoms): 575 to 1,388 s each on 8 vCPUs (AMD EPYC).", "r²SCAN+rVV10 relaxation, 4 runs (125 atoms): 125 to 722 s each on 8 vCPUs (AMD EPYC).", "run in the DFT code that needed more memory, 2 runs: 444 to 757 s each on 8 vCPUs (AMD EPYC).", "r²SCAN+rVV10 single point (125 atoms): 565 s on 16 vCPUs (Intel Xeon).", "r²SCAN+rVV10 single point (125 atoms): 690 s on 8 vCPUs (AMD EPYC).", "rev-vdW-DF2 relaxation (125 atoms): 173 s on 8 vCPUs (AMD EPYC).", "rev-vdW-DF2 single point (125 atoms): 204 s on 8 vCPUs (AMD EPYC).", "vdW-DF2 relaxation (125 atoms): 433 s on 8 vCPUs (AMD EPYC).", "vdW-DF2 single point (125 atoms): 92 s on 16 vCPUs (AMD EPYC)."]}